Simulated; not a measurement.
{"formula": "Sn4GeTe5", "space_group": "I4", "property": "refractive index and optical absorption", "method": {"name": "r²SCAN+rVV10 by independent particles, moved to HSE06's gap, without excitons, local fields, phonons or spin–orbit coupling", "program": "dft", "known_error": "In our test on PbTe, whose gap spin–orbit coupling nearly closes, this method falsely made it a solar cell of 28% efficiency."}, "notes": ["Coordinates of k are in the reciprocal axes of the conventional cell.", "The remaining notes are on the crystal's structure and ground state.", "The ground state's two gaps alone don't show whether spin–orbit coupling has inverted the bands.", "With spin–orbit coupling a gap in r²SCAN+rVV10 is usually too narrow, unless the bands are inverted, so it needn't be nearer the real one than the gap without."], "caution": "Some of these results are doubtful; see the notes after them.", "structure": {"cell": {"a": 9.896, "c": 6.312}, "sites": [["Sn", "8c", 0.0972, 0.3013, 0], ["Ge", "2a", 0, 0, 0.4776], ["Te", "2a", 0, 0, 0.0379], ["Te", "8c", 0.0982, 0.2906, 0.5213]], "relaxed_in": "r²SCAN+rVV10", "starting_structure": "a calculated one from the Alexandria database"}, "values": {"refractive_index_at_long_wavelengths": 6.61, "electronic_permittivity": 43.8, "refractive_index_at_589_nm": 3.66, "refractive_index_at_589_nm_by_polarisation": {"across c": 3.06, "along c": 5.05}, "birefringence_at_long_wavelengths": 0.989, "birefringence_at_589_nm": 1.99, "abbe_number": null, "onset_of_direct_absorption_at_1_per_μm_eV": 0.63, "onset_above_band_gap_eV": 0.04, "onset_of_direct_absorption_at_10_per_μm_eV": 0.84, "direct_absorption_at_589_nm_per_μm": 130, "efficiency_of_an_ideal_solar_cell_0.5_μm_thick_by_direct_absorption_percent": 18.3}, "ground_state": {"method": "r²SCAN+rVV10", "program": "dft", "energy_above_hull_meV_per_atom": 15, "magnetic_order": "none"}, "notes_on_the_results": {"notes": ["Spin–orbit coupling takes much of HSE06's least direct gap, so this spectrum, which lacks it, may be far from the real one.", "Every transition is moved up by 0.13 eV, which makes the least direct gap 0.63 eV, as in HSE06. The band gap in HSE06 is 0.59 eV, and without phonons nothing is absorbed between the two.", "The transition across r²SCAN+rVV10's least direct gap, at a point near k = (0.47, 0, 0.5), is allowed: its Kane energy 2|p|²/m is 3.19 eV, as a mean over polarisations (4.6 across c and 0.40 along c). Another strong transition lies only 0.13 eV higher, and isn't counted.", "The polarisations' onsets lie close together: their spread, from where one reaches 1 per μm to where all do, is 0.02 eV.", "Up to 8 eV, the mean ε₂, smoothed by 0.1 eV, has peaks of 77 at 1.8 eV and 5.1 at 6.2 eV.", "Light of 589 nm lies above the direct gap, so the index there is the real part of a complex one, which we haven't tested and which can change fast with the wavelength. The mean index doesn't rise from 656 nm to 486, where it is 5.35 and 2.90, so it has no Abbe number.", "Sunlight (AM1.5G) offers 62.5 mA/cm² above the band gap of 0.59 eV, of which a film 500 nm thick on a mirror, with no reflection at its front, absorbs 61.1. With only the radiative loss of a perfect absorber with that gap, a film's efficiency would be 18.3%.", "Spin–orbit coupling, which is left out, narrows the least direct gap by 0.26 eV, and may move the onsets by as much. A solar cell's efficiency could be far from this one.", "Spin–orbit coupling may invert these bands, which would make this spectrum's edge false.", "The onsets share the error of HSE06's gap. In our tests on 27 semiconductors to which it gave under 1 eV, HSE06 missed the measured gap by 0.2 eV on average.", "The remaining notes are on the crystal's structure and ground state.", "In r²SCAN+rVV10, a gap as narrow as this crystal's is often half the real one, or less."]}, "run_times": {"this_property": ["HSE06 single point with band energies (10 atoms, 45 k-points, bands at 8 k-points): 42 s on 16 vCPUs (AMD EPYC).", "r²SCAN+rVV10 single point with independent-particle optics (10 atoms, 108 k-points, 54-point k-mesh for the optics, 130 bands, k·p interpolation between the k-points): 46 s on 4 vCPUs (AMD EPYC).", "r²SCAN+rVV10 single point with independent-particle optics (10 atoms, 108 k-points, 1 k-point for the optics, 17 empty bands): 54 s on 4 vCPUs (AMD EPYC).", "Together these used 18 vCPU-minutes."]}}